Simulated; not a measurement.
{"material": "rock-salt MgO with 2 Sc for Mg and 2 N for O in 16 formula units, in the lowest arrangement found, stress-free", "wanted": "its permittivity, soft modes and gap, as a capacitor's dielectric", "series": ["rock-salt MgO with 2 Sc for Mg in 16 formula units, made neutral, in the lowest arrangement found, stress-free: what makes it neutral changes", "rock-salt MgO with 2 M for Mg and 2 N for O in 16 formula units, in the lowest arrangement found, stress-free: M changes", "rock-salt MgO with n times 1 Sc for Mg and 1 N for O, in the lowest arrangement found, stress-free: the share changes"], "method": "Plane-wave PAW DFT in VASP 6.6.1 (a patched build, r10), at 0 K and without spin, in a neutral periodic cell, Mg₁₄Sc₂O₁₄N₂. It has a cutoff of 600 eV, mostly the GW potentials, a correction for Pulay stress, and 16 k-points, moved a quarter of a step off Γ. The learned potential PET-MAD relaxed all 42 distinct arrangements of the added and missing atoms. It then searched for distortions from 216 shaken starts, and PBEsol relaxed its lowest minimum. The arrangements had two searches, of which the second and longer favoured symmetric ones, and replaced the first only if PBEsol put it 3 meV per formula unit lower. Each functional relaxed the atoms and the lattice itself, and went on downhill wherever a vibration at Γ was unstable, alone or with a strain, whose stiffness was taken from the learned potential. So only distortions with this cell's period were tried. Force constants are by central differences: along all 93 directions in PBEsol, and along the soft and polar ones (5 in r²SCAN+rVV10 and 5 in the LDA) in the others, with PBEsol's between the rest. Optical permittivities and Born charges are by perturbation theory, which VASP doesn't have for meta-GGAs. So each permittivity that is labelled r²SCAN+rVV10 has that functional's structure and forces, but PBEsol's optical part and Born charges on that structure. For fields of 1 MV/cm, the atoms are relaxed at fixed strain under the field's forces on their zero-field Born charges, with the symmetry that the field leaves. Gaps are on a finer mesh through Γ. A hybrid's is for the r²SCAN+rVV10 structure, as PBEsol's gap there plus the hybrid's change from it on a coarse mesh. The dielectric-dependent hybrid is PBE0 with its share of exact exchange set to 1 over PBEsol's mean optical permittivity there.", "definitions": "Permittivities are relative and at fixed strain, for one domain with classical ions at 0 K, and have no part from moving walls, hopping defects or carriers. a, b and c are the conventional axes of the ideal rock-salt structure, as this cell deforms them. Where it shears them, values along a, b and c are along the three perpendicular directions that lie nearest to them. A mean is a third of the trace. A numerical range is for every force constant being 0.1 eV/Å² stiffer or softer, and a permittivity is given as over a value where a direction that carries a dipole is too flat to resolve. The permittivity between two fields is the change in electric displacement over the change in field, each applied to the relaxed cell. An axis's soft mode is the lowest transverse vibration that gives at least a tenth of the ions' permittivity along it, or else the one that gives most. Where several give about a tenth, a slight change in the forces can change which that is. A negative frequency is an imaginary one. A polar distortion is one that allows a polarisation which the ions on their ideal sites wouldn't, and may be only a dopant's off-centring. Shifts are from the nearest ideal sites, less the anions' mean shift. Their polarisation has no part from the electrons, and includes that of the atoms that move around a dopant or vacancy, which isn't ferroelectricity. Space groups hold within 0.012 Å, and coordinations are Hoppe's effective ones. A cell's framework is the bonds of the cations on Mg's sites, up to 1.3 times each one's mean length. The cell counts as its phase while it keeps most of the ideal framework's bonds, gains few others, and keeps roughly its shape, so it may be tilted, distorted, or rebuilt around a dopant.", "known_errors": ["Against measurements, where the first method is judged by marks that were set beforehand. In these checks alone, a cell with any polar distortion counts as having a 1/ε of 0, since none of the measured crystals is ferroelectric.", "1/ε of rock-salt oxides at room temperature, in r²SCAN+rVV10, PBEsol and the LDA: 4 values are off by a mean 20%, 32% and 29%, or with signs −18%, −32% and −27% (mark 20%). That passes.", "1/ε between undoped oxides or their axes, in r²SCAN+rVV10, PBEsol and the LDA: 20 changes are off by 23%, 24% and 26% of their mean size (mark 50%); the sign is right in 20, 20 and 20 of 20 (mark 80%). That passes. Scored again afterwards, with each polar cell's own permittivity: 20 changes are off by 24%, 26% and 26% of their mean size; the sign is right in 20, 19 and 20 of 20.", "1/ε with doping or alloying, in rutile, perovskites and MgO, where Al in rutile has only a sign, in r²SCAN+rVV10, PBEsol and the LDA: 7 changes are off by 132%, 122% and 136% of their mean size (mark 50%); the sign is right in 8, 5 and 7 of 10 (mark 80%). That misses. Scored again afterwards, with each polar cell's own permittivity: 7 changes are off by 62%, 72% and 63% of their mean size; the sign is right in 8, 6 and 7 of 10.", "The permittivity in a field has no check against measurements for such oxides.", "Undoped oxides' soft modes at room temperature, in r²SCAN+rVV10, PBEsol and the LDA: 11 values are off by a mean 17%, 27% and 15%, or with signs −14%, −27% and −9% (mark 15%). That misses.", "Undoped oxides' lattice constants at room temperature, in r²SCAN+rVV10, PBEsol and the LDA: 12 values are off by a mean 0.2%, 0.3% and 1.2%, or with signs −0.2%, −0.3% and −1.2% (mark 0.5%). That passes.", "Undoped oxides' optical permittivity, which for the first method is PBEsol's on its structure, in r²SCAN+rVV10, PBEsol and the LDA: 7 values are off by a mean 15%, 16% and 15%, or with signs 15%, 16% and 15% (mark 10%). That misses.", "Undoped oxides' gaps, mostly optical ones, in HSE06, the dielectric-dependent hybrid, r²SCAN+rVV10, PBEsol and the LDA: 18 values are off by a mean 8%, 6%, 29%, 42% and 40%, or with signs −2.6%, 3.0%, −29%, −42% and −40% (mark 10%); 11 changes are off by 38%, 20%, 38%, 48% and 43% of their mean size (mark 50%); the sign is right in 10, 11, 10, 9 and 10 of 11 (mark 80%). That passes.", "Measured films of about Mg₁₃Be₃O₁₆ have a permittivity of 18 (Lee and others), nearly twice MgO's, which this method misses: r²SCAN+rVV10 gives about 9.6, against MgO's 9.5.", "A finer k-mesh moved a soft mode's force constant by up to 0.1 eV/Å² in rutile, anatase and SrTiO₃, which is about 3% of a permittivity of 100, and 30% of one of 1,000. Equivalent axes can differ by as much. Four cases were repeated whole on finer meshes, which moved their gaps by under 1%.", "In the first 63 repeats in Quantum ESPRESSO, with other potentials, PBEsol's 1/ε differed by a median 3%. Soft crystals differed more: KTaO₃'s permittivity was about 330 here and 2,500 there, and BaO's 109 and 75.", "A doped cell is one arrangement, and not an average over them. So the arrangement, and the cell's shape, can decide the sign of a change, and of a trend with the share.", "The learned potential slightly favours polar forms. Of the first 135 cells that were searched again from another seed, two ended lower, by 1 and 4 meV per formula unit. "], "static_permittivity_along_a_b_c": {"r²SCAN+rVV10": [12.3, 11.4, 12.3], "PBEsol": [13.0, 12.1, 13.0], "LDA": [12.2, 11.3, 12.2]}, "mean_static_permittivity": {"r²SCAN+rVV10": 12.0, "PBEsol": 12.7, "LDA": 11.9}, "optical_permittivity_along_a_b_c": {"PBEsol on the r²SCAN+rVV10 structure": [3.76, 3.57, 3.76], "PBEsol": [3.77, 3.58, 3.77], "LDA": [3.71, 3.52, 3.71]}, "along c (the most polarisable axis in PBEsol)": {"static_permittivity's_numerical_range": {"r²SCAN+rVV10": [12.2, 12.4], "PBEsol": [12.9, 13.1], "LDA": [12.1, 12.3]}, "permittivity_between_fields_of_±1_MV_per_cm": {"r²SCAN+rVV10": 12.3, "PBEsol": 13.0, "LDA": 12.2}, "polarisation_gained_in_each_field_uC_per_cm2": {"r²SCAN+rVV10": [1.0, 1.0], "PBEsol": [1.07, 1.07], "LDA": [0.99, 0.99]}, "energy_stored_in_each_field_J_per_cm3": {"r²SCAN+rVV10": [0.5, 0.5], "PBEsol": [0.53, 0.53], "LDA": [0.5, 0.5]}}, "soft_mode_along_a_b_c_per_cm": {"r²SCAN+rVV10": [344, 387, 344], "PBEsol": [332, 371, 332], "LDA": [346, 389, 346]}, "its_share_of_the_ions'_permittivity": {"r²SCAN+rVV10": [0.15, 0.66, 0.15], "PBEsol": [0.12, 0.74, 0.12], "LDA": [0.11, 0.48, 0.11]}, "the_cell's_lowest_and_highest_optical_vibration_per_cm": {"PBEsol": [215, 670]}, "gap_eV": {"r²SCAN+rVV10": 4.54, "PBEsol": 3.85, "LDA": 4.01, "HSE06": 5.53, "dielectric-dependent hybrid": 6.47}, "dielectric-dependent_hybrid's_share_of_exact_exchange": 0.271, "space_group": {"r²SCAN+rVV10": "Fmmm", "PBEsol": "Fmmm", "LDA": "Fmmm"}, "a_b_c_A": {"r²SCAN+rVV10": [4.249, 4.235, 4.249], "PBEsol": [4.267, 4.251, 4.267], "LDA": [4.219, 4.205, 4.219]}, "angles_deg": {"r²SCAN+rVV10": [90.0, 90.2, 90.0], "PBEsol": [90.0, 90.2, 90.0], "LDA": [90.0, 90.2, 90.0]}, "volume_per_formula_unit_A3": {"r²SCAN+rVV10": 19.12, "PBEsol": 19.35, "LDA": 18.71}, "mean_polar_shift_of_Mg_along_a_b_c_A": {"r²SCAN+rVV10": [0.0, 0.0, 0.0], "PBEsol": [0.0, 0.0, 0.0], "LDA": [0.0, 0.0, 0.0]}, "what_explains_them_in_r²SCAN+rVV10": {"by_element": {"Mg": {"mean_bond_A": 2.118, "shortest_bond_A": 2.081, "coordination": 6.0, "largest_shift_A": 0.03, "mean_PBEsol_born_charge_along_a_b_c_e": [2.01, 2.02, 2.01]}, "Sc": {"mean_bond_A": 2.139, "shortest_bond_A": 2.084, "coordination": 5.9, "largest_shift_A": 0.04, "mean_PBEsol_born_charge_along_a_b_c_e": [3.42, 3.04, 3.42]}, "N": {"largest_shift_A": 0.02, "mean_PBEsol_born_charge_along_a_b_c_e": [-2.77, -1.97, -2.77]}, "O": {"largest_shift_A": 0.05, "mean_PBEsol_born_charge_along_a_b_c_e": [-2.11, -2.17, -2.11]}}, "framework's_bonds": {"ideal": 96, "lost": 0, "new": 0}, "valence_edge": {"over_the_mean_potential_at_the_oxygen_cores_eV": 122.47, "elements'_shares": {"N": 0.59, "O": 0.28, "Sc": 0.09}}, "conduction_edge": {"over_the_mean_potential_at_the_oxygen_cores_eV": 127.01, "elements'_shares": {"Sc": 0.78, "O": 0.09, "Mg": 0.07, "N": 0.06}}}, "changes": {"from": "rock-salt MgO, stress-free", "1000 over the mean static permittivity": {"r²SCAN+rVV10": -22.1, "PBEsol": -20.5, "LDA": -22.4, "methods_agree_on_the_sign": "yes"}, "the permittivity between fields of ±1 MV/cm along the most polarisable axis": {"r²SCAN+rVV10": 2.83, "PBEsol": 2.9, "LDA": 2.8, "methods_agree_on_the_sign": "yes"}, "the gap, in eV": {"r²SCAN+rVV10": -1.21, "PBEsol": -0.8, "LDA": -1.03, "HSE06": -1.13, "dielectric-dependent hybrid": -1.64, "methods_agree_on_the_sign": "yes"}}, "a_further_search": "A search three times as long as the first, from another seed, ended no more than 0.5 meV per formula unit lower in PBEsol.", "r²SCAN+rVV10_structure": {"cell_A": [[4.244, 4.235, 4.244], [4.255, 4.235, -4.255], [-4.244, 4.235, -4.244]], "fractional_positions": {"Mg": "0.2543 0.0000 0.7490; 0.0019 0.2468 0.2513; 0.9990 0.0000 0.0043; 0.2518 0.2465 0.0018; 0.0027 0.5000 0.4973; 0.5013 0.2468 0.7519; 0.2473 0.5000 0.2527; 0.2487 0.7532 0.4981; 0.4957 0.0000 0.5010; 0.7510 0.0000 0.2457; 0.7473 0.5000 0.7527; 0.4982 0.7535 0.2482; 0.5027 0.5000 0.9973; 0.7481 0.7532 0.9987", "Sc": "0.9967 0.7566 0.7467; 0.7533 0.2434 0.5033", "N": "0.9986 0.0000 0.5014; 0.7514 0.0000 0.7486", "O": "0.0015 0.2559 0.7515; 0.0024 0.4930 0.0046; 0.4980 0.0000 0.0020; 0.2520 0.0000 0.2480; 0.4954 0.5070 0.4976; 0.0018 0.7464 0.2518; 0.2546 0.4930 0.7524; 0.2482 0.2536 0.4982; 0.4926 0.2559 0.2426; 0.5018 0.7464 0.7518; 0.2574 0.7441 0.0074; 0.7476 0.5070 0.2454; 0.7482 0.2536 0.9982; 0.7485 0.7441 0.4985"}}, "run_times": ["a search with the learned potential PET-MAD, 2 runs (32 atoms): 89 to 100 s each on 16 vCPUs (Intel Xeon).", "a search with the learned potential PET-MAD (32 atoms): 138 s on 32 vCPUs (AMD EPYC).", "PBEsol relaxation in VASP, 8 runs (32 atoms): 86 to 275 s each on 32 vCPUs (AMD EPYC, Intel Xeon).", "PBEsol forces on displaced atoms in VASP, 3 runs (32 atoms): 307 to 524 s each on 32 vCPUs (AMD EPYC, Intel Xeon).", "r²SCAN+rVV10 relaxation in VASP (32 atoms): 675 s on 32 vCPUs (AMD EPYC).", "PBEsol permittivity and Born charges by perturbation theory in VASP, 2 runs (32 atoms): 451 to 583 s each on 32 vCPUs (AMD EPYC, Intel Xeon).", "r²SCAN+rVV10 forces on displaced atoms in VASP, 3 runs (32 atoms): 298 to 456 s each on 32 vCPUs (AMD EPYC, Intel Xeon).", "r²SCAN+rVV10 relaxation under constant forces in VASP (32 atoms): 404 s on 32 vCPUs (Intel Xeon).", "r²SCAN+rVV10 levels on a fine mesh in VASP (32 atoms): 188 s on 32 vCPUs (Intel Xeon).", "PBEsol relaxation under constant forces in VASP (32 atoms): 67 s on 32 vCPUs (Intel Xeon).", "PBEsol levels on a fine mesh in VASP, 2 runs (32 atoms): 93 to 135 s each on 32 vCPUs (Intel Xeon).", "LDA relaxation in VASP (32 atoms): 95 s on 32 vCPUs (Intel Xeon).", "LDA forces on displaced atoms in VASP (32 atoms): 236 s on 32 vCPUs (AMD EPYC).", "LDA permittivity and Born charges by perturbation theory in VASP (32 atoms): 482 s on 32 vCPUs (AMD EPYC).", "LDA relaxation under constant forces in VASP (32 atoms): 90 s on 32 vCPUs (AMD EPYC).", "LDA levels on a fine mesh in VASP (32 atoms): 119 s on 32 vCPUs (Intel Xeon).", "HSE06 single point in VASP (32 atoms): 562 s on 32 vCPUs (Intel Xeon).", "dielectric-dependent hybrid single point in VASP (32 atoms): 847 s on 32 vCPUs (Intel Xeon)."]}